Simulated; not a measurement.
{"material": "amorphous Ta₈₈Si₁₂ oxide", "family": "amorphous high-κ oxides", "design": {"base": "Ta", "second": "Si", "second_percent": 12, "third": null, "third_percent": 0, "fourth": null, "fourth_percent": 0, "nitrogen": 0}, "nominal_atomic_percent": {"O": 70.93, "Si": 3.49, "Ta": 25.58}, "method": "One cell of this glass, which learned potentials quenched from the melt and DFT then relaxed. One cell's values scatter about the glass's. Springs kept the hot anions from pairing. So fast a quench leaves more disorder than a real glass has, and the composition may really crystallise or unmix. VASP then calculated the cells in r²SCAN+rVV10 at one k-point, without spin. A cell counts as relaxed if no force is over 0.15 eV/Å. A learned potential proposes how the ions follow a strain or a field, and directions in which it slides are pinned. That can leave one cell's modulus a fifth too high. The moduli are Voigt's averages, an upper bound. Neighbours are counted within 1.32 times the cation's usual distance to its three nearest anions, and their means are over the cations. The mean bond length averages each kind of bond's median. The formation energy is from the elements' crystals and molecules, whose runs had their own cutoff and k-meshes, with no correction. The electrons' responses are plain r²SCAN's. The spectrum is of independent electrons on a finer mesh, with the empty bands raised by HSE06's shift. Tauc's line is fitted where α is 30,000 to 200,000 per cm, and no gap is given where it ends well below the cells' lowest transitions. The index is at 633 nm, from ε∞ in a finite field, with that spectrum's dispersion.", "check_against_measurements": {"summary": "Against measurements on dense films and bulk glasses of oxides and oxynitrides, this method's mean error, and its root-mean-square error in a change, were: density 1% low and 5% (45 cases); Young's modulus 18% low and 21% (29 cases); index 1% high and 3% (34 cases); dielectric constant κ 3% low and 37% (76 cases); Tauc gap 13% low and 23% (31 cases, and 1 with no value). Over amorphous materials of all sorts, they were 1% high and 2% for 50 bond lengths, and 1% high and 13% for 53 coordination numbers. No formation energy or thermal conductivity was compared.", "properties": {"density": {"bar": "met", "least_change_taken_as_resolved": "12%"}, "Young's modulus": {"bar": "missed, with an error in a change of 21% (23% among films), against a bar of 11% and 64% for predicting no change", "least_change_taken_as_resolved": "26%"}, "refractive index": {"bar": "missed, with an error in a change of 4.1% among films, against a bar of 3.5% and 19% for predicting no change", "least_change_taken_as_resolved": "7%"}, "dielectric constant κ": {"bar": "missed, with an error in a change of 37% (45% among films), against a bar of 15% and 90% for predicting no change", "least_change_taken_as_resolved": "57%"}, "Tauc gap": {"bar": "missed, with an error in a change of 23%, against a bar of 9% and 39% for predicting no change", "least_change_taken_as_resolved": "26%"}, "mean bond length": {"bar": "missed, with an error in a change of 2.7% among films, against a bar of 2% and 22% for predicting no change", "least_change_taken_as_resolved": "4%"}, "mean coordination number": {"bar": "missed, with an error in a change of 13% (15% among films), against a bar of 10% and 69% for predicting no change", "least_change_taken_as_resolved": "17%"}}}, "atoms_in_the_cell": {"O": 71, "Si": 3, "Ta": 26}, "density_g_per_cm3": 7.044, "youngs_modulus_gpa": 97.88, "mean_coordination": 5.379, "mean_bond_length_angstrom": 1.921, "formation_energy_ev_per_atom": -3.019, "static_dielectric_constant": 16.097, "refractive_index": 2.054, "tauc_gap_ev": 4.773, "bulk_modulus_gpa": 71.772, "shear_modulus_gpa": 38.454, "electronic_dielectric_constant": 4.054, "hse06_gap_between_levels_at_gamma_ev": 4.899, "failures": [], "structure_from_the_learned_potential": {"cubic_cell_side_angstrom": 11.214, "positions_angstrom": {"O": [[3.937, 9.263, 2.51], [2.557, 1.893, 10.202], [1.431, 4.938, 11.079], [3.689, 8.186, 6.739], [8.785, 2.331, 4.189], [1.148, 2.754, 1.514], [7.466, 10.421, 1.809], [1.844, 4.618, 2.948], [9.213, 7.678, 9.346], [6.126, 2.101, 4.661], [10.011, 4.169, 2.841], [9.088, 5.931, 7.046], [9.183, 0.459, 6.528], [7.663, 6.534, 0.029], [3.785, 5.741, 10.664], [8.918, 3.145, 9.334], [3.664, 0.836, 2.38], [3.927, 6.725, 3.399], [3.714, 1.138, 5.998], [6.083, 1.589, 1.002], [0.41, 1.351, 5.967], [10.71, 1.304, 8.842], [1.639, 10.253, 9.518], [3.842, 4.688, 5.132], [6.859, 4.714, 8.372], [3.684, 3.265, 0.939], [5.188, 3.261, 6.909], [7.139, 9.201, 10.883], [2.718, 7.464, 1.142], [2.602, 7.644, 9.181], [0.826, 9.48, 1.901], [4.507, 5.682, 7.658], [6.421, 0.578, 6.668], [9.893, 9.734, 10.976], [11.181, 0.693, 0.073], [0.643, 8.099, 10.8], [7.793, 10.867, 4.402], [6.564, 6.841, 6.19], [5.729, 7.21, 9.333], [0.838, 8.081, 7.101], [4.61, 1.099, 8.941], [0.091, 6.214, 8.567], [0.013, 6.338, 1.632], [7.08, 0.062, 9.421], [9.175, 8.237, 6.255], [4.92, 10.811, 11.044], [1.391, 5.475, 5.869], [10.145, 9.447, 3.706], [2.412, 10.173, 4.466], [7.525, 8.009, 4.012], [7.344, 3.701, 2.503], [1.409, 0.859, 3.287], [1.368, 7.332, 3.848], [1.539, 10.663, 6.93], [2.395, 10.8, 0.554], [5.962, 4.52, 0.355], [10.289, 3.543, 0.252], [7.983, 2.873, 6.635], [5.304, 7.382, 1.233], [10.405, 9.721, 8.093], [10.568, 3.757, 7.309], [6.125, 9.172, 7.632], [2.066, 4.077, 8.628], [8.15, 4.952, 4.611], [4.641, 3.677, 9.398], [9.942, 6.806, 4.149], [9.195, 8.174, 1.754], [3.885, 10.098, 8.539], [2.53, 2.56, 4.543], [4.495, 3.253, 3.182], [8.437, 1.109, 0.054]], "Si": [[5.304, 4.353, 8.075], [3.993, 7.71, 2.133], [8.592, 3.796, 3.554]], "Ta": [[1.999, 6.798, 10.77], [5.76, 10.989, 8.153], [0.15, 4.407, 1.546], [0.537, 10.054, 11.185], [8.615, 4.094, 7.779], [8.337, 9.493, 3.239], [5.812, 6.33, 10.983], [10.22, 7.825, 7.755], [10.808, 0.225, 7.363], [2.009, 0.654, 5.262], [5.332, 7.445, 7.445], [10.988, 7.772, 2.961], [8.659, 8.233, 11.087], [3.044, 3.75, 10.351], [9.901, 1.922, 10.545], [2.33, 9.0, 7.799], [3.352, 0.137, 10.041], [4.482, 2.794, 5.25], [2.473, 10.501, 2.548], [5.721, 3.228, 1.677], [2.648, 2.44, 2.595], [0.79, 4.863, 7.54], [2.519, 5.726, 4.286], [8.326, 6.739, 5.322], [7.758, 1.258, 5.421], [6.806, 11.142, 0.153]]}}, "structure_relaxed_by_dft": {"cubic_cell_side_angstrom": 11.178, "positions_angstrom": {"O": [[3.964, 9.246, 2.513], [2.526, 1.877, 10.179], [1.435, 4.898, 11.047], [3.65, 8.148, 6.674], [8.813, 2.314, 4.19], [1.139, 2.749, 1.504], [7.415, 10.352, 1.804], [1.844, 4.62, 2.931], [9.179, 7.642, 9.315], [6.132, 2.106, 4.621], [9.999, 4.188, 2.854], [9.093, 5.925, 7.031], [9.163, 0.458, 6.508], [7.659, 6.494, 0.027], [3.762, 5.729, 10.624], [8.837, 3.115, 9.328], [3.666, 0.837, 2.357], [3.935, 6.699, 3.385], [3.715, 1.127, 5.979], [6.048, 1.567, 0.967], [0.422, 1.391, 5.982], [10.668, 1.304, 8.846], [1.609, 10.244, 9.464], [3.838, 4.679, 5.129], [6.821, 4.743, 8.376], [3.683, 3.254, 0.941], [5.19, 3.251, 6.893], [7.111, 9.153, 10.818], [2.715, 7.462, 1.134], [2.6, 7.651, 9.162], [0.83, 9.454, 1.904], [4.448, 5.664, 7.642], [6.398, 0.577, 6.639], [9.842, 9.722, 10.942], [11.149, 0.708, 0.11], [0.625, 8.091, 10.752], [7.749, 10.826, 4.385], [6.54, 6.784, 6.178], [5.699, 7.206, 9.295], [0.827, 8.022, 7.052], [4.595, 1.108, 8.909], [0.118, 6.187, 8.587], [0.059, 6.352, 1.6], [7.094, 0.077, 9.382], [9.12, 8.231, 6.226], [4.907, 10.738, 10.973], [1.359, 5.449, 5.838], [10.117, 9.431, 3.714], [2.398, 10.138, 4.457], [7.475, 7.956, 3.992], [7.354, 3.669, 2.486], [1.408, 0.865, 3.269], [1.388, 7.336, 3.845], [1.516, 10.618, 6.889], [2.398, 10.737, 0.539], [5.951, 4.492, 0.337], [10.249, 3.561, 0.255], [7.936, 2.867, 6.629], [5.308, 7.354, 1.222], [10.376, 9.683, 8.07], [10.516, 3.729, 7.32], [6.103, 9.138, 7.598], [2.06, 4.041, 8.591], [8.126, 4.917, 4.619], [4.622, 3.655, 9.379], [9.921, 6.78, 4.139], [9.181, 8.143, 1.768], [3.858, 10.074, 8.466], [2.521, 2.568, 4.537], [4.481, 3.255, 3.173], [8.412, 1.096, 0.11]], "Si": [[5.274, 4.346, 8.058], [4.001, 7.691, 2.123], [8.583, 3.777, 3.554]], "Ta": [[1.979, 6.776, 10.738], [5.749, 10.955, 8.129], [0.16, 4.415, 1.551], [0.531, 10.034, 11.155], [8.571, 4.086, 7.777], [8.298, 9.446, 3.233], [5.803, 6.304, 10.931], [10.178, 7.788, 7.722], [10.785, 0.235, 7.356], [2.0, 0.668, 5.248], [5.295, 7.417, 7.408], [10.965, 7.774, 2.966], [8.64, 8.197, 11.056], [3.016, 3.73, 10.321], [9.859, 1.925, 10.54], [2.31, 8.965, 7.756], [3.328, 0.129, 9.989], [4.481, 2.792, 5.229], [2.487, 10.466, 2.544], [5.716, 3.208, 1.664], [2.643, 2.442, 2.581], [0.779, 4.84, 7.518], [2.517, 5.726, 4.285], [8.295, 6.718, 5.301], [7.746, 1.256, 5.397], [6.79, 11.089, 0.139]]}}, "run_times": ["melt and quench on the learned potential PET-MAD-S 1.6, 3 runs (100 atoms): 4,510 to 5,282 s each on 4 vCPUs (AMD EPYC, Intel Xeon).", "r²SCAN+rVV10 relaxation in VASP, 6 runs (100 to 103 atoms): 357 to 2,614 s each on 16 vCPUs (AMD EPYC, Intel Xeon).", "r²SCAN response to a field in VASP, 4 runs (100 to 103 atoms): 1,114 to 2,013 s each on 16 vCPUs (AMD EPYC, Intel Xeon).", "r²SCAN response to a field in VASP (again, by damped steps, as the Born charges had missed their sum rule), 2 runs (100 atoms): 4,191 to 5,110 s each on 16 vCPUs (AMD EPYC).", "r²SCAN+rVV10 force constants in VASP, 4 runs (100 to 103 atoms): 669 to 755 s each on 16 vCPUs (AMD EPYC).", "r²SCAN+rVV10 elastic constants in VASP, 6 runs (100 to 103 atoms): 776 to 1,667 s each on 16 vCPUs (AMD EPYC, Intel Xeon).", "HSE06 levels in VASP, 4 runs (100 to 103 atoms): 207 to 348 s each on 16 vCPUs (AMD EPYC, Intel Xeon).", "r²SCAN optical spectrum in VASP, 4 runs (100 to 103 atoms): 574 to 977 s each on 16 vCPUs (AMD EPYC, Intel Xeon).", "melt and quench on the learned potential PET-MAD-S 1.6 (with VASP's single points, to correct its pressure), 3 runs (103 atoms): 5,629 to 8,581 s each on 4 vCPUs (AMD EPYC)."]}